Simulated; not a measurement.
{"material": "amorphous SiO₂/largely crystalline HfO₂ with an oxide layer of 50% Tl and 50% Y", "family": "dipole layers between amorphous silica and largely crystalline hafnia", "design": {"dopant": "Y", "codopant": "Tl", "share": 50}, "added_cations_1e14_per_cm2": {"Tl": 3.63, "Y": 3.63}, "method": "Learned potentials made this structure. NEP89 quenched the two films, and PET-MAD relaxed them, and then, with every mass set to 25 u, melted the middle of the stack at 5000 K, held it at 3200 K for 4.5 ps, cooled it to 1400 K in 9 ps and then to 100 K, and relaxed it. r²SCAN at 500 eV (PAW, Γ point, dipole correction) then relaxed it for up to 12 steps, towards 0.12 eV/Å. Atoms tagged 0 stayed where the potentials put them, and those tagged 2 moved as one body. The undoped stacks' and crystalline oxides' values were calculated beforehand in the DFT code, with the same PAW files. A threshold shift is the vacuum step of a blank, which is the same stack with a layer of HfO₂, less this stack's.", "check_against_measurements": "This method missed its check: for six elements, differences between mean shifts were 0.32 V off, where 0.25 was allowed and predicting no change gives 0.44. That supports a large change's direction, and not its size. The other quantities are unchecked. No measured shift was compared for Tl. Measured with Y alone, in other stacks: −0.14 V for 0.1 nm of its oxide, and −0.22 V for 0.7 nm (Zheng et al., IEEE Transactions on Electron Devices, 2022).", "limits": "There is no silicon channel, gate metal or fixed charge, and the layer was put at the interface by hand. The potentials have no explicit long-range electrostatics. PET-MAD's energies favour large dipoles more than r²SCAN's do, so it probably exaggerates differences between layers. The slab's free faces can set its gap. The melt's height is fixed by an assumed volume for each oxide, which the added thickness mostly repeats.", "note": "This is one small glass. Its step scatters from glass to glass by 0.6 to 1.2 V, depending on the layer, so only the mean of many is a prediction. A state's shares are as the DFT code divides it among the atoms, and another division would give other shares.", "zero_of_the_shifts": "The blank only adds HfO₂ to HfO₂, which should shift nothing, yet its vacuum step lies 0.26 ± 0.05 V from that of the stack with no layer, for an unknown cause. So the zero of these shifts is unsure by about that much, and those from the blank were mostly more negative than the measured ones.", "threshold_shift_of_all_cells_V": {"mean": -0.823, "standard_error": 0.08, "cells": 124, "mean_from_the_stack_with_no_layer": -0.56}, "r2SCAN": {"vacuum_step_hafnia_less_silica_eV": 1.348, "slab_gap_eV": 2.837, "highest_filled_state_shares": {"Si": 0.0, "O": 0.95, "Hf": 0.05, "Tl": 0.0, "Y": 0.0}, "lowest_empty_state_shares": {"Si": 0.01, "O": 0.34, "Hf": 0.07, "Tl": 0.56, "Y": 0.02}, "threshold_shift_V": -1.744, "largest_force_left_eV_per_angstrom": 0.075, "dopants": {"Tl": {"effective_coordination_number": 3.15, "oxygen_bond_angstrom": 2.609, "share_of_its_oxygens_on_Si": 0.44, "share_of_its_oxygens_on_Hf": 0.69}, "Y": {"effective_coordination_number": 5.22, "oxygen_bond_angstrom": 2.272, "share_of_its_oxygens_on_Si": 0.42, "share_of_its_oxygens_on_Hf": 0.63}}, "Si_O_Si_bridges": 43, "oxygens_on_one_Si": 10, "O_O_bonds": 0}, "structure_from_the_learned_potentials": {"cell_angstrom": [10.5, 10.5, 30.0], "elements": "Si O O Si Si Si Si O O Si Si O Si O O O O O O Si O O Si O O O O Si O Si O Si O O O O O O Si O O O Si O Si O Si Si O Si O Si Si O O Si O O O O O O O Si O Si O O O O O O O O O O Hf O O O O O O Hf Hf O Hf Hf Hf Hf O Hf O O Hf Hf Hf O O O O O O Hf Hf O O O O O O O Hf O O Hf O O O O O Hf O Hf O O O O O O O Hf O Hf O Hf Hf O O O Hf O Hf Hf Tl O Y O Tl O O O Y O Tl Y O O Tl Y", "tags": "1110011111001010100011011001101010001010101110000111001010011011011101011112112112111111121112112111212211211121221112212111221212211211211122111111111111111111", "positions_angstrom": [[2.617, 8.686, 15.647], [3.281, 3.748, 10.708], [5.162, 10.185, 12.474], [3.596, 3.694, 6.545], [5.059, 10.08, 8.365], [7.699, 3.289, 12.486], [2.81, 8.146, 10.512], [9.88, 10.118, 12.164], [2.252, 5.478, 13.005], [3.684, 9.609, 12.876], [6.963, 6.134, 8.132], [6.933, 4.547, 8.423], [2.535, 0.636, 10.707], [4.485, 0.013, 5.154], [5.438, 5.482, 11.414], [4.47, 0.942, 7.669], [2.398, 9.686, 10.005], [0.477, 1.61, 7.812], [4.698, 9.013, 7.217], [1.615, 8.083, 7.004], [4.053, 7.271, 9.938], [10.092, 5.903, 9.297], [4.222, 6.594, 6.498], [10.272, 6.451, 11.942], [7.978, 3.52, 10.841], [10.227, 4.294, 7.154], [6.672, 10.283, 8.531], [6.009, 9.575, 11.212], [6.737, 1.855, 20.056], [5.058, 1.201, 6.151], [9.374, 5.062, 16.854], [3.952, 9.093, 5.753], [9.852, 0.079, 9.597], [4.401, 7.62, 5.217], [2.312, 8.982, 5.794], [0.42, 6.954, 6.931], [3.178, 8.302, 12.076], [8.428, 6.353, 7.43], [4.193, 2.979, 9.512], [5.656, 6.439, 7.24], [3.029, 2.829, 13.522], [4.059, 3.789, 8.092], [1.658, 3.376, 10.585], [3.562, 1.49, 9.82], [7.231, 3.272, 9.404], [4.502, 2.638, 5.701], [7.608, 0.792, 7.632], [0.862, 3.185, 7.629], [8.03, 2.126, 8.504], [9.14, 9.777, 10.811], [3.594, 9.206, 14.399], [10.38, 7.025, 10.413], [9.959, 5.845, 7.67], [2.048, 3.235, 6.529], [1.326, 1.76, 10.847], [10.395, 0.1, 8.066], [6.698, 6.934, 9.496], [1.39, 3.783, 9.056], [3.802, 5.15, 5.896], [4.933, 9.733, 9.964], [7.845, 4.588, 13.499], [8.996, 0.065, 7.203], [0.101, 5.017, 14.155], [5.502, 6.829, 10.609], [0.916, 9.347, 7.805], [0.697, 5.34, 12.662], [5.741, 2.744, 9.816], [7.521, 10.116, 11.05], [6.688, 1.162, 6.316], [1.442, 7.368, 10.206], [2.917, 7.122, 7.412], [9.292, 8.203, 10.374], [3.822, 7.6, 21.3], [4.422, 3.125, 20.47], [9.663, 10.319, 17.706], [6.898, 0.385, 24.846], [8.368, 5.691, 18.556], [9.812, 5.37, 19.784], [8.828, 6.161, 23.205], [1.596, 3.741, 20.253], [7.264, 7.354, 18.791], [10.092, 4.121, 22.464], [9.565, 7.472, 17.76], [8.472, 1.423, 18.57], [2.097, 4.12, 14.631], [9.143, 7.726, 20.94], [2.734, 7.862, 19.48], [5.65, 6.989, 20.087], [0.262, 2.475, 21.436], [5.426, 5.961, 23.715], [1.115, 7.926, 20.587], [5.751, 2.437, 21.929], [4.237, 3.851, 17.524], [3.738, 9.553, 23.673], [5.877, 10.31, 20.047], [10.496, 6.14, 21.74], [7.764, 7.739, 22.499], [4.06, 0.3, 20.854], [6.212, 2.733, 12.742], [4.114, 6.212, 18.965], [6.81, 4.963, 24.689], [4.723, 1.109, 18.439], [0.53, 7.662, 22.969], [5.658, 10.004, 23.655], [0.408, 6.573, 16.661], [6.651, 8.646, 20.957], [7.572, 2.828, 22.756], [6.336, 6.248, 21.878], [9.65, 2.56, 19.744], [4.849, 8.718, 19.138], [2.15, 2.624, 22.59], [1.585, 1.0, 20.728], [2.902, 0.696, 22.418], [6.224, 8.032, 23.825], [1.627, 4.777, 16.559], [8.804, 8.867, 19.055], [7.135, 2.511, 17.489], [6.543, 0.417, 22.038], [4.784, 4.248, 22.692], [9.389, 10.294, 20.262], [3.671, 6.693, 24.217], [2.989, 4.141, 21.668], [1.739, 6.608, 18.1], [0.463, 0.751, 16.502], [8.706, 9.419, 23.117], [10.05, 0.953, 22.561], [1.288, 7.766, 15.341], [9.063, 2.548, 24.795], [3.892, 4.985, 15.109], [1.999, 5.787, 22.183], [4.618, 1.439, 23.242], [3.476, 5.625, 17.086], [2.14, 10.139, 16.151], [8.34, 1.077, 23.676], [9.672, 2.326, 17.078], [10.366, 9.414, 21.841], [8.464, 4.204, 23.89], [0.739, 2.558, 14.993], [10.127, 0.22, 14.802], [7.284, 10.147, 18.566], [2.621, 7.82, 22.973], [1.617, 9.751, 22.721], [5.638, 3.097, 18.707], [2.816, 0.836, 19.125], [5.859, 8.788, 16.805], [2.671, 0.308, 12.329], [9.208, 3.506, 15.197], [3.603, 7.702, 16.499], [7.882, 10.438, 14.154], [6.047, 8.006, 11.618], [8.907, 2.344, 13.137], [6.65, 4.865, 19.205], [4.627, 4.186, 12.921], [0.647, 4.023, 11.655], [4.468, 1.578, 15.872], [0.554, 3.684, 18.378], [1.742, 1.893, 17.799], [2.251, 9.579, 18.686], [8.036, 6.919, 13.478], [0.42, 1.292, 13.129]]}, "structure_after_r2SCAN": {"cell_angstrom": [10.5, 10.5, 30.0], "elements": "Si O O Si Si Si Si O O Si Si O Si O O O O O O Si O O Si O O O O Si O Si O Si O O O O O O Si O O O Si O Si O Si Si O Si O Si Si O O Si O O O O O O O Si O Si O O O O O O O O O O Hf O O O O O O Hf Hf O Hf Hf Hf Hf O Hf O O Hf Hf Hf O O O O O O Hf Hf O O O O O O O Hf O O Hf O O O O O Hf O Hf O O O O O O O Hf O Hf O Hf Hf O O O Hf O Hf Hf Tl O Y O Tl O O O Y O Tl Y O O Tl Y", "tags": "1110011111001010100011011001101010001010101110000111001010011011011101011112112112111111121112112111212211211121221112212111221212211211211122111111111111111111", "positions_angstrom": [[2.806, 8.902, 15.654], [3.3, 3.801, 10.693], [5.25, 10.289, 12.437], [3.596, 3.694, 6.545], [5.059, 10.08, 8.365], [7.77, 3.385, 12.525], [2.84, 8.218, 10.536], [9.941, 10.267, 12.184], [2.304, 5.616, 12.979], [3.777, 9.731, 12.861], [6.963, 6.134, 8.132], [6.933, 4.547, 8.423], [2.541, 0.701, 10.715], [4.485, 0.013, 5.154], [5.465, 5.526, 11.379], [4.47, 0.942, 7.669], [2.389, 9.746, 10.022], [0.477, 1.61, 7.812], [4.698, 9.013, 7.217], [1.615, 8.083, 7.004], [4.073, 7.339, 9.939], [10.116, 5.966, 9.29], [4.222, 6.594, 6.498], [10.298, 6.502, 11.933], [8.013, 3.552, 10.845], [10.227, 4.294, 7.154], [6.672, 10.283, 8.531], [6.064, 9.637, 11.191], [7.009, 2.192, 20.077], [5.058, 1.201, 6.151], [9.569, 5.34, 16.886], [3.952, 9.093, 5.753], [9.886, 0.12, 9.596], [4.401, 7.62, 5.217], [2.312, 8.982, 5.794], [0.42, 6.954, 6.931], [3.237, 8.414, 12.085], [8.428, 6.353, 7.43], [4.207, 3.011, 9.528], [5.656, 6.439, 7.24], [3.032, 2.994, 13.502], [4.059, 3.789, 8.092], [1.684, 3.429, 10.594], [3.56, 1.532, 9.8], [7.248, 3.283, 9.425], [4.502, 2.638, 5.701], [7.608, 0.792, 7.632], [0.862, 3.185, 7.629], [8.03, 2.126, 8.504], [9.202, 9.856, 10.85], [3.753, 9.359, 14.382], [10.421, 7.082, 10.416], [9.959, 5.845, 7.67], [2.048, 3.235, 6.529], [1.339, 1.821, 10.861], [10.395, 0.1, 8.066], [6.712, 6.969, 9.472], [1.39, 3.783, 9.056], [3.802, 5.15, 5.896], [4.942, 9.776, 9.966], [7.893, 4.714, 13.493], [8.996, 0.065, 7.203], [0.172, 5.127, 14.16], [5.524, 6.885, 10.6], [0.916, 9.347, 7.805], [0.75, 5.424, 12.666], [5.753, 2.76, 9.823], [7.577, 10.166, 11.031], [6.688, 1.162, 6.316], [1.487, 7.413, 10.216], [2.917, 7.122, 7.412], [9.356, 8.28, 10.41], [4.088, 7.918, 21.3], [4.692, 3.472, 20.494], [9.923, 10.6, 17.784], [7.166, 0.732, 24.874], [8.603, 6.001, 18.6], [10.054, 5.682, 19.811], [9.095, 6.508, 23.234], [1.886, 4.06, 20.269], [7.504, 7.667, 18.83], [10.36, 4.468, 22.493], [9.802, 7.767, 17.825], [8.732, 1.724, 18.656], [2.18, 4.304, 14.667], [9.424, 8.059, 20.983], [2.985, 8.185, 19.483], [5.885, 7.305, 20.126], [0.536, 2.821, 21.498], [5.693, 6.308, 23.744], [1.391, 8.294, 20.605], [6.017, 2.798, 21.969], [4.529, 4.169, 17.514], [4.006, 9.9, 23.702], [6.134, 10.641, 20.099], [10.754, 6.48, 21.796], [8.032, 8.086, 22.528], [4.322, 0.647, 20.878], [6.284, 2.829, 12.773], [4.365, 6.537, 18.94], [7.078, 5.31, 24.718], [4.981, 1.457, 18.467], [0.798, 8.009, 22.998], [5.926, 10.351, 23.684], [0.602, 6.845, 16.718], [6.926, 8.978, 20.968], [7.839, 3.175, 22.785], [6.6, 6.589, 21.901], [9.911, 2.87, 19.811], [5.103, 9.048, 19.16], [2.417, 2.971, 22.619], [1.839, 1.333, 20.766], [3.17, 1.043, 22.447], [6.491, 8.379, 23.854], [1.811, 5.04, 16.596], [9.033, 9.173, 19.121], [7.414, 2.864, 17.502], [6.811, 0.764, 22.067], [5.051, 4.595, 22.721], [9.606, 10.628, 20.305], [3.939, 7.04, 24.246], [3.259, 4.491, 21.704], [1.969, 6.904, 18.118], [0.69, 1.01, 16.552], [8.974, 9.766, 23.146], [10.318, 1.3, 22.589], [1.482, 7.977, 15.353], [9.33, 2.895, 24.824], [4.007, 5.142, 15.067], [2.266, 6.134, 22.212], [4.886, 1.786, 23.271], [3.672, 5.898, 17.087], [2.333, 10.36, 16.141], [8.608, 1.424, 23.705], [9.922, 2.594, 17.168], [10.636, 9.771, 21.882], [8.732, 4.551, 23.919], [0.83, 2.745, 15.052], [10.273, 0.398, 14.886], [7.529, 10.472, 18.604], [2.889, 8.167, 23.002], [1.884, 10.098, 22.75], [5.91, 3.442, 18.744], [3.07, 1.186, 19.172], [6.073, 9.101, 16.916], [2.75, 0.414, 12.323], [9.273, 3.686, 15.329], [3.82, 7.937, 16.494], [8.03, 10.564, 14.216], [6.087, 8.065, 11.592], [8.985, 2.48, 13.2], [6.888, 5.197, 19.268], [4.702, 4.28, 12.976], [0.696, 4.104, 11.661], [4.69, 1.87, 16.003], [0.79, 3.967, 18.434], [2.004, 2.181, 17.788], [2.56, 9.927, 18.695], [8.044, 7.032, 13.428], [0.501, 1.457, 13.203]]}, "run_times": ["melt and quench of 2 cells with the learned potential PET-MAD, 64 runs (160 atoms): 2,143 to 5,660 s each on 4 vCPUs (AMD EPYC, Intel Xeon).", "r²SCAN relaxation, 124 runs (160 atoms): 97 to 1,588 s each on 16 vCPUs (AMD EPYC, Intel Xeon).", "HSE06 single point, 4 runs (160 atoms): 531 to 1,010 s each on 16 vCPUs (AMD EPYC, Intel Xeon)."]}